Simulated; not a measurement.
{"formula": "InSn2Bi", "space_group": "I-42d", "property": "Bader charges", "method": {"name": "r²SCAN+rVV10, with Bader's analysis of the density", "program": "our DFT code", "known_error": "In our tests on over 100 crystals, our DFT code's and VASP's mean charges of an element differed by 0.01 e in the median, and by about 0.3 e at most, in perchlorates, where our DFT code's match a calculation with all the electrons."}, "notes": ["A Bader charge is not an oxidation state: in a salt it's usually smaller, and in an alloy it also counts how the atoms share the space.", "Our own script averages the atoms' charges, and gives any maximum of the density on a bond between two like atoms of a non-metal or metalloid to those atoms.", "Electrons between the atoms, as in an electride, count as an atom's unless the density has a maximum there.", "The values leave out spin–orbit coupling."], "values": {"mean_charges_e": {"In": 0.16, "Sn": 0.03, "Bi": -0.22}, "mean_basin_volumes_Å3": {"In": 31.9, "Sn": 36.6, "Bi": 42.2}}, "structure": {"cell": {"a": 6.64, "c": 13.374}, "sites": [["In", "4a", 0, 0, 0], ["Sn", "8d", 0.2331, 0.25, 0.125], ["Bi", "4b", 0, 0, 0.5]], "relaxed_in": "r²SCAN+rVV10", "starting_structure": "a calculated one from the Alexandria database"}, "ground_state": {"method": "r²SCAN+rVV10", "program": "our DFT code", "energy_above_hull_meV_per_atom": 101, "magnetic_order": "none"}, "notes_on_the_results": {"notes": ["The remaining notes are on the crystal's structure and ground state.", "Spin–orbit coupling takes the ground state's density of states at the Fermi level from 0.11 to 0.13 per eV per atom."]}, "run_times": {"this_property": ["Our DFT code, r²SCAN+rVV10 single point with Bader charges (8 atoms, 392 k-points): 83 s on 4 vCPUs (Intel Xeon)."]}}